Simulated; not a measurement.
{"formula": "NiPt12Cu3", "space_group": "P4/mmm", "property": "relaxed structure and formation energy", "method": {"name": "r²SCAN", "program": "our DFT code", "known_error": "On magnetic metals in our tests, it missed measured formation enthalpies by 0.08 eV per atom and volumes by 2% on average. Its competing phases and elements may have used any of our builds. Put on one zero, their energies agreed within 0.13 meV per atom in nine of ten, but about one magnetic run in fifty ended in another state."}, "notes": ["A learned potential took the relaxation's first steps, and DFT finished it. No distortion of lower symmetry was looked for, except any that an order of spins or orbitals brings, so the crystal may be unstable against one.", "The values with spin–orbit coupling rest on a further run, with no atom moved and the spins started along c. All the others leave it out. In our tests on six compounds, our DFT code and VASP differed by 0.01 eV per atom on average in the coupling's effect on the formation energy.", "The hull is built from a list of measured and predicted phases of these elements, in the same method. Most of those were relaxed by a learned potential and then loosely by DFT, which in a few left the potential's cell as it was.", "In our tests the cohesive energies of 22 transition metals missed by 0.4 eV per atom on average, and a compound carries its elements' errors in proportion.", "The states at the Fermi level are averaged over about 0.1 eV.", "A label such as Pt1 counts that element's sites, in the structure's order.", "The formation energy is relative to ferromagnetic fcc Ni, fcc Pt and fcc Cu.", "Our list of phases has no other structure of this formula, so none was compared.", "r²SCAN can give a metal moments that are too large, or that the real one lacks, and can choose the wrong order."], "values": {"formation_energy_eV_per_atom": -0.126, "energy_above_hull_meV_per_atom": 5, "cohesive_energy_eV_per_atom": 5.41, "band_gap_eV": 0.0, "states_at_fermi_level_per_eV_per_atom": 0.81, "unenhanced_sommerfeld_coefficient_mJ_per_K2_per_mol_of_atoms": 1.91, "density_g_per_cm3": 18.68, "volume_Å3_per_atom": 14.39, "magnetic_order": "antiferromagnetic", "kind_of_order_is_decided_in_this_method": true, "net_moment_μB_per_formula_unit": 0.0, "formation_energy_with_spin_orbit_eV_per_atom": -0.112, "band_gap_with_spin_orbit_eV": 0.0, "states_at_fermi_level_with_spin_orbit_per_eV_per_atom": 0.83, "dimensions_of_bonding": 3, "is_polar": false, "nearest_neighbours_Å": {"Ni–Pt": 2.72, "Pt–Pt": 2.72, "Pt–Cu": 2.73}, "neighbours": {"Ni": "12 Pt (8 at 2.72 and 4 at 2.73 Å) [cuboctahedron]", "Pt1": "8 Pt at 2.72 Å and 4 Ni at 2.73 Å [cuboctahedron]", "Pt2, Pt3 and Pt5": "4 Cu at 2.73 Å and 8 Pt at 2.73 to 2.74 Å [cuboctahedron]", "Pt4": "2 Ni at 2.72 Å, 8 Pt (2 at 2.72, 4 at 2.73 and 2 at 2.74 Å) and 2 Cu at 2.74 Å [cuboctahedron]", "Cu1 and Cu2": "12 Pt at 2.73 to 2.74 Å [cuboctahedron]"}, "shortest_distances_of_other_pairs_Å": {"Ni–Cu": 3.85, "Ni–Ni": 3.86, "Cu–Cu": 3.86}, "lowest_mixture_of_other_formulas": [{"formula": "Pt3Cu", "space_group": "Cmmm", "share_of_atoms": 0.75, "formation_energy_eV_per_atom": -0.141, "structure_is_from": "Alexandria"}, {"formula": "Ni2Pt7", "space_group": "P-31m", "share_of_atoms": 0.188, "formation_energy_eV_per_atom": -0.093, "structure_is_from": "Alexandria"}, {"formula": "NiPt2", "space_group": "I4/mmm", "share_of_atoms": 0.062, "formation_energy_eV_per_atom": -0.125, "structure_is_from": "Alexandria"}], "energy_above_that_mixture_meV_per_atom": 5}, "structure": {"cell": {"a": 3.861, "c": 15.448}, "sites": [["Ni", "1a", 0, 0, 0], ["Pt", "1c", 0.5, 0.5, 0], ["Pt", "1d", 0.5, 0.5, 0.5], ["Pt", "2h", 0.5, 0.5, 0.2496], ["Pt", "4i", 0, 0.5, 0.1238], ["Pt", "4i", 0, 0.5, 0.3747], ["Cu", "1b", 0, 0, 0.5], ["Cu", "2g", 0, 0, 0.2495]], "relaxed_in": "r²SCAN", "before_relaxation": {"source": "a calculated one from the Alexandria database", "space_group": "P4/mmm", "cell": {"a": 3.884, "c": 15.682}, "sites": [["Ni", "1a", 0, 0, 0], ["Pt", "1c", 0.5, 0.5, 0], ["Pt", "1d", 0.5, 0.5, 0.5], ["Pt", "2h", 0.5, 0.5, 0.2494], ["Pt", "4i", 0, 0.5, 0.1239], ["Pt", "4i", 0, 0.5, 0.3746], ["Cu", "1b", 0, 0, 0.5], ["Cu", "2g", 0, 0, 0.2496]]}}, "notes_on_the_results": {"notes": ["The relaxed crystal is itself among the listed phases, one from Alexandria."]}, "run_times": {"relaxation_and_ground_state": ["The learned potential PET-OMat, first guess at the structure, which DFT may not use (16 atoms): 11 s on 4 vCPUs (AMD EPYC).", "Our DFT code, r²SCAN single point, 3 runs (16 atoms): from 30 s (36 k-points, spin-polarised) to 69 s (196 k-points, spin-polarised, light settings) on 4 vCPUs (Intel Xeon), summing to 2.2 min.", "Our DFT code, r²SCAN single point, 7 runs (spin-polarised): from 39 s (32 atoms, 100 k-points, light settings) to 95 s (32 atoms, 128 k-points, light settings) on 16 vCPUs (Intel Xeon), summing to 8.1 min.", "Our DFT code, r²SCAN relaxation (16 atoms, 196 k-points, spin-polarised, 4 steps): 13 s on 16 vCPUs (AMD EPYC).", "Our DFT code, r²SCAN single point (16 atoms, 200 k-points, spin-polarised, light settings): 3.2 min on 4 vCPUs (Intel Xeon).", "Our DFT code, r²SCAN single point (16 atoms, 256 k-points, spin-polarised, light settings): 45 s on 16 vCPUs (Intel Xeon).", "Our DFT code, r²SCAN single point (32 atoms, 324 k-points, spin-polarised): 17 min on 32 vCPUs (Intel Xeon).", "Our DFT code, r²SCAN single point with band energies (32 atoms, 324 k-points, bands at 65 k-points, spin-polarised): 2.4 min on 16 vCPUs (Intel Xeon).", "Our DFT code, r²SCAN single point with density of states (32 atoms, 49 k-points, 392-point k-mesh for the density of states, spin-polarised): 82 s on 16 vCPUs (Intel Xeon).", "Our DFT code, r²SCAN+SOC single point with density of states (32 atoms, 49 k-points, 392-point k-mesh for the density of states): 6.3 min on 16 vCPUs (Intel Xeon).", "Together these used 14 vCPU-hours."]}}